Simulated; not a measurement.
{"formula": "BaSrMnO4", "space_group": "I4mm", "property": "band gap and magnetic moments under pressure", "method": {"name": "r²SCAN+U (U = 1.7 eV on Mn), from cells of slightly less and more volume with the shape and atoms relaxed, at 0 K", "program": "dft", "known_error": "In our tests of r²SCAN on nine mostly stiff crystals without moments, the gap's dE/d ln V was on average 1.0 eV from the measured one and its dE/dP 7 meV per GPa, though a soft crystal's error per GPa can be many times that, and those tests say nothing of a magnet's slopes."}, "notes": ["The remaining notes are on the crystal's structure and ground state.", "In our tests on oxides, the gap in r²SCAN with a U missed measured ones by 0.5 eV on average, and was about as often too wide as too narrow.", "r²SCAN+U can choose the wrong magnetic order, or give one to a crystal that really has none."], "values": {"gap_slope_with_pressure_meV_per_GPa": 23.8, "gap_slope_with_log_volume_eV": -2.78, "least_direct_gap_slope_with_log_volume_eV": -2.78, "log_moment_slope_with_log_volume": 0.38, "hydrostatic_bulk_modulus_GPa": 117}, "structure": {"cell": {"a": 3.863, "c": 12.923}, "sites": [["Ba", "2a", 0, 0, 0], ["Sr", "2a", 0, 0, 0.2868], ["Mn", "2a", 0, 0, 0.6491], ["O", "2a", 0, 0, 0.4978], ["O", "2a", 0, 0, 0.7974], ["O", "4b", 0, 0.5, 0.1526]], "relaxed_in": "r²SCAN+U (U = 1.7 eV on Mn)", "starting_structure": "a calculated one from the Alexandria database"}, "ground_state": {"method": "r²SCAN+U", "program": "dft", "energy_above_hull_meV_per_atom": 42, "band_gap_eV": 0.91, "magnetic_order": "antiferromagnetic"}, "notes_on_the_results": {"notes": ["With 2% less and more volume (steps of 0.02 in ln V), and the shape and atoms relaxed, in the same magnetic order, the pressure changes by +2.49 and −2.18 GPa, which is a bulk modulus of 117 GPa. Each 1% of volume changes a by 0.28% and c by 0.44%.", "The r²SCAN+U gap changes by +57 meV when squeezed and by −54 meV when stretched, so dE/d ln V is −2.78 eV and dE/dP is 23.8 meV per GPa.", "The gap stays direct, so the least direct gap has nearly the same slope.", "The integral of the spin density's size, which is 0.47 μB per atom, changes by −0.76% when squeezed and by +0.75% when stretched, so d ln m/d ln V is 0.38."]}, "run_times": {"this_property": ["r²SCAN+U relaxation in a fixed cell, 8 runs (14 atoms, 200 k-points, spin-polarised): from 11 s (2 steps) to 25 s (4 steps) on 16 vCPUs, summing to 2.2 min.", "r²SCAN+U single point with band energies, 3 runs (14 atoms, 200 k-points, bands at 47 k-points, spin-polarised): 8 to 29 s each on 16 vCPUs, summing to 53 s.", "Together these used 49 vCPU-minutes."]}}